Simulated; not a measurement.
{"material": "amorphous SiO₂/largely crystalline HfO₂ with an oxide layer of 75% Yb and 25% Mg", "family": "dipole layers between amorphous silica and largely crystalline hafnia", "design": {"dopant": "Mg", "codopant": "Yb", "share": 75}, "added_cations_1e14_per_cm2": {"Mg": 1.81, "Yb": 5.44}, "method": "Learned potentials made this structure. NEP89 quenched the two films, and PET-MAD relaxed them, and then, with every mass set to 25 u, melted the middle of the stack at 5000 K, held it at 3200 K for 4.5 ps, cooled it to 1400 K in 9 ps and then to 100 K, and relaxed it. r²SCAN in VASP at 420 eV (PAW, Γ point, dipole correction) then relaxed it for up to 12 steps, towards 0.12 eV/Å. Atoms tagged 0 stayed where the potentials put them, and those tagged 2 moved as one body. A threshold shift is the vacuum step of a blank, which is the same stack with a layer of HfO₂, less this stack's. The learned potential is poor for open 4f shells, so it melted Lu in place of Yb, and only the DFT relaxation tells the two apart. There Yb is trivalent, with its 4f electrons held in the core, so their levels are left out of the gap. Our DFT code has no PAW file of Eu, Gd or Yb with 4f in the core, so VASP calculated these cells. The undoped ones are our DFT code's.", "check_against_measurements": "This method missed its check: for six elements, differences between mean shifts were 0.32 V off, where 0.25 was allowed and predicting no change gives 0.44. That supports a large change's direction, and not its size. The other quantities are unchecked. No measured shift was compared for Yb.", "limits": "There is no silicon channel, gate metal or fixed charge, and the layer was put at the interface by hand. The potentials have no explicit long-range electrostatics. PET-MAD's energies favour large dipoles more than r²SCAN's do, so it probably exaggerates differences between layers. The slab's free faces can set its gap. The melt's height is fixed by an assumed volume for each oxide, which the added thickness mostly repeats.", "note": "This is one small glass. Its step scatters from glass to glass by 0.6 to 1.2 V, depending on the layer, so only the mean of many is a prediction. A state's shares are of its weight inside VASP's PAW spheres, and another division would give other shares.", "zero_of_the_shifts": "The blank only adds HfO₂ to HfO₂, which should shift nothing, yet its vacuum step lies 0.26 ± 0.05 V from that of the stack with no layer, for an unknown cause. So the zero of these shifts is unsure by about that much, and those from the blank were mostly more negative than the measured ones.", "threshold_shift_of_all_cells_V": {"mean": -0.277, "standard_error": 0.067, "cells": 126, "mean_from_the_stack_with_no_layer": -0.003}, "r2SCAN": {"vacuum_step_hafnia_less_silica_eV": -1.629, "slab_gap_eV": 3.823, "highest_filled_state_shares": {"O": 0.92, "Si": 0.0, "Hf": 0.08, "Yb": 0.0, "Mg": 0.0}, "lowest_empty_state_shares": {"O": 0.14, "Si": 0.0, "Hf": 0.86, "Yb": 0.0, "Mg": 0.0}, "threshold_shift_V": -0.267, "largest_force_left_eV_per_angstrom": 0.122, "dopants": {"Mg": {"effective_coordination_number": 4.8, "oxygen_bond_angstrom": 2.068, "share_of_its_oxygens_on_Si": 0.2, "share_of_its_oxygens_on_Hf": 1.0}, "Yb": {"effective_coordination_number": 4.71, "oxygen_bond_angstrom": 2.198, "share_of_its_oxygens_on_Si": 0.86, "share_of_its_oxygens_on_Hf": 0.27}}, "Si_O_Si_bridges": 36, "oxygens_on_one_Si": 24, "O_O_bonds": 0}, "structure_from_the_learned_potentials": {"cell_angstrom": [10.5, 10.5, 29.0], "elements": "O O O O Si Si O Si Si Si Si O O Si O O O O Si O O O Si O O O Si Si O Si Si Si Si O O O O Si O O O Si O Si O O O O Si O O O O O O Si Si O Si O O O O O Si O O O O Si O O Hf O O O O O O O O O O O O O O Hf O Hf O Hf O O Hf O O O O O Hf Hf O Hf O O O O O Hf O Hf Hf Hf O Hf O Hf O Hf O O O O O O Hf Hf Hf O Hf O O O Hf Hf Hf O O O O Hf Hf O Yb Yb O Yb O O Mg Yb Yb O O Yb Mg O O O O O O", "tags": "1110011010111111010010010010010001010111011110111000001101001110101001011121111211222112221122121211212122222221122212121212111222121121211211121111111111111111111", "positions_angstrom": [[3.402, 6.823, 10.376], [9.473, 7.937, 11.669], [8.888, 0.456, 15.205], [1.158, 9.436, 7.375], [10.282, 9.322, 8.181], [7.34, 7.724, 15.581], [5.906, 1.45, 12.186], [3.871, 9.848, 6.689], [10.398, 0.813, 15.669], [7.702, 5.45, 6.64], [3.691, 0.261, 9.572], [0.6, 7.217, 13.613], [1.015, 6.352, 11.17], [0.476, 7.698, 12.067], [1.435, 3.939, 13.377], [7.992, 4.776, 14.97], [6.388, 6.367, 6.441], [2.569, 4.298, 11.171], [8.786, 3.986, 9.033], [4.925, 8.612, 6.519], [10.143, 4.557, 9.678], [4.45, 1.598, 9.01], [5.206, 7.167, 7.202], [8.81, 2.99, 13.031], [5.641, 7.363, 8.767], [8.546, 9.056, 5.601], [10.484, 6.953, 15.102], [4.771, 2.083, 7.497], [7.656, 3.997, 5.906], [2.256, 5.648, 10.314], [1.164, 9.407, 5.763], [3.706, 4.853, 8.097], [9.131, 0.048, 6.004], [4.833, 5.004, 9.317], [3.899, 6.18, 7.161], [8.205, 3.155, 10.364], [9.299, 10.493, 7.633], [7.841, 4.262, 13.469], [3.315, 8.274, 14.974], [0.143, 0.334, 17.241], [9.624, 7.906, 7.72], [0.871, 10.306, 10.88], [3.606, 5.569, 13.264], [2.605, 8.051, 16.43], [4.745, 10.098, 10.602], [0.422, 7.996, 5.355], [2.255, 0.494, 10.311], [8.416, 5.43, 12.463], [4.99, 6.513, 9.996], [3.931, 3.467, 7.265], [6.352, 2.299, 7.365], [4.395, 0.877, 6.454], [0.125, 0.099, 5.297], [2.744, 9.601, 5.504], [8.95, 7.554, 15.173], [5.4, 2.452, 13.423], [9.46, 7.758, 6.085], [10.308, 0.868, 11.443], [7.792, 2.586, 6.711], [8.871, 6.288, 5.864], [6.889, 9.239, 15.919], [7.047, 9.726, 11.944], [1.364, 9.06, 11.868], [8.246, 1.367, 5.722], [5.538, 10.319, 12.006], [8.867, 2.793, 7.922], [3.846, 2.877, 13.151], [2.251, 5.004, 8.796], [7.91, 5.144, 8.246], [2.921, 4.208, 12.772], [3.472, 9.816, 8.277], [0.097, 9.473, 9.716], [1.656, 0.096, 18.561], [3.236, 5.937, 20.132], [1.42, 9.448, 23.7], [8.137, 9.354, 20.094], [9.118, 7.77, 18.174], [1.054, 0.207, 14.722], [0.026, 5.358, 15.377], [6.662, 5.95, 23.703], [2.682, 9.602, 16.999], [5.616, 2.449, 19.892], [1.734, 7.698, 21.883], [9.477, 9.453, 23.65], [9.474, 5.957, 23.657], [5.73, 4.064, 17.883], [7.686, 2.643, 16.428], [5.514, 0.7, 23.271], [4.264, 4.208, 21.69], [8.106, 5.954, 22.181], [0.47, 1.828, 19.4], [3.81, 7.75, 19.37], [4.264, 0.7, 21.685], [6.99, 4.202, 21.887], [4.833, 4.548, 19.735], [6.989, 0.702, 21.887], [5.486, 6.401, 19.135], [4.22, 5.96, 23.648], [8.124, 6.294, 20.103], [3.257, 3.89, 18.799], [5.518, 4.202, 23.274], [4.858, 0.472, 19.551], [6.988, 7.702, 21.889], [4.06, 2.753, 17.3], [1.737, 0.7, 21.883], [9.516, 0.702, 21.697], [9.476, 2.452, 23.652], [6.663, 9.452, 23.703], [1.735, 4.204, 21.877], [2.852, 9.45, 22.167], [4.221, 9.453, 23.64], [9.303, 0.471, 19.512], [7.114, 0.701, 16.064], [0.272, 0.7, 23.278], [9.516, 4.204, 21.698], [5.514, 7.701, 23.275], [0.336, 9.631, 19.738], [0.272, 4.201, 23.278], [8.607, 4.136, 18.265], [0.27, 7.699, 23.281], [0.641, 4.162, 17.628], [1.418, 5.947, 23.701], [8.452, 2.376, 20.058], [1.419, 2.454, 23.694], [6.297, 3.783, 13.254], [3.258, 1.328, 18.75], [7.145, 2.638, 18.428], [2.855, 5.952, 22.17], [8.104, 9.452, 22.179], [4.222, 2.453, 23.639], [10.176, 3.761, 19.473], [6.663, 2.452, 23.698], [3.143, 9.632, 19.998], [5.549, 1.27, 17.568], [8.106, 2.452, 22.177], [7.273, 7.649, 18.957], [2.853, 2.453, 22.165], [2.825, 1.916, 15.997], [3.673, 4.449, 16.206], [9.517, 7.699, 21.697], [0.393, 5.587, 19.834], [10.339, 7.544, 19.662], [9.231, 3.993, 16.334], [4.264, 7.7, 21.687], [10.176, 4.314, 11.753], [3.09, 0.062, 14.902], [6.829, 6.867, 16.876], [7.591, 7.54, 12.274], [4.539, 9.752, 13.154], [1.743, 7.616, 18.845], [1.935, 5.507, 18.56], [4.456, 7.462, 13.36], [1.718, 3.8, 15.543], [5.585, 1.55, 14.765], [5.513, 9.072, 19.125], [8.302, 1.472, 11.612], [5.147, 5.758, 16.929], [5.751, 6.874, 11.375], [10.422, 2.487, 15.665], [3.626, 7.094, 17.308], [7.926, 0.723, 18.073], [6.491, 7.339, 14.186], [1.076, 7.55, 16.169]]}, "structure_after_r2SCAN": {"cell_angstrom": [10.5, 10.5, 29.0], "elements": "O O O O Si Si O Si Si Si Si O O Si O O O O Si O O O Si O O O Si Si O Si Si Si Si O O O O Si O O O Si O Si O O O O Si O O O O O O Si Si O Si O O O O O Si O O O O Si O O Hf O O O O O O O O O O O O O O Hf O Hf O Hf O O Hf O O O O O Hf Hf O Hf O O O O O Hf O Hf Hf Hf O Hf O Hf O Hf O O O O O O Hf Hf Hf O Hf O O O Hf Hf Hf O O O O Hf Hf O Yb Yb O Yb O O Mg Yb Yb O O Yb Mg O O O O O O", "tags": "1110011010111111010010010010010001010111011110111000001101001110101001011121111211222112221122121211212122222221122212121212111222121121211211121111111111111111111", "positions_angstrom": [[3.427, 6.788, 10.432], [9.399, 7.922, 11.463], [8.653, 0.29, 14.923], [1.158, 9.436, 7.375], [10.282, 9.322, 8.181], [7.144, 7.538, 15.452], [5.85, 1.38, 12.122], [3.871, 9.848, 6.689], [10.159, 0.634, 15.439], [7.702, 5.45, 6.64], [3.711, 0.249, 9.57], [0.379, 7.052, 13.445], [0.994, 6.381, 11.065], [0.379, 7.665, 11.942], [1.308, 3.841, 13.266], [7.724, 4.691, 14.927], [6.388, 6.367, 6.441], [2.514, 4.27, 11.111], [8.786, 3.986, 9.033], [4.925, 8.612, 6.519], [10.127, 4.585, 9.676], [4.45, 1.598, 9.01], [5.206, 7.167, 7.202], [8.659, 2.946, 13.032], [5.641, 7.363, 8.767], [8.546, 9.056, 5.601], [10.28, 6.77, 14.929], [4.771, 2.083, 7.497], [7.656, 3.997, 5.906], [2.233, 5.645, 10.296], [1.164, 9.407, 5.763], [3.706, 4.853, 8.097], [9.131, 0.048, 6.004], [4.843, 4.988, 9.307], [3.899, 6.18, 7.161], [8.265, 3.132, 10.388], [9.299, 10.493, 7.633], [7.658, 4.211, 13.404], [3.08, 8.154, 14.71], [-0.096, 0.126, 17.008], [9.624, 7.906, 7.72], [0.882, 10.316, 10.897], [3.491, 5.47, 13.233], [2.423, 7.881, 16.181], [4.807, 10.034, 10.518], [0.422, 7.996, 5.355], [2.304, 0.468, 10.375], [8.288, 5.371, 12.427], [5.006, 6.489, 9.984], [3.931, 3.467, 7.265], [6.352, 2.299, 7.365], [4.395, 0.877, 6.454], [0.125, 0.099, 5.297], [2.744, 9.601, 5.504], [8.742, 7.398, 14.95], [5.259, 2.377, 13.316], [9.46, 7.758, 6.085], [10.328, 0.894, 11.468], [7.792, 2.586, 6.711], [8.871, 6.288, 5.864], [6.73, 9.054, 15.815], [7.039, 9.675, 11.974], [1.303, 9.024, 11.867], [8.246, 1.367, 5.722], [5.52, 10.244, 11.959], [8.867, 2.793, 7.922], [3.706, 2.765, 13.019], [2.251, 5.004, 8.796], [7.91, 5.144, 8.246], [2.812, 4.123, 12.704], [3.472, 9.816, 8.277], [0.113, 9.532, 9.703], [1.45, -0.078, 18.305], [3.046, 5.679, 19.884], [1.211, 9.182, 23.429], [7.962, 9.1, 19.836], [8.937, 7.478, 17.969], [0.816, 0.038, 14.489], [-0.206, 5.172, 15.193], [6.453, 5.683, 23.432], [2.454, 9.429, 16.763], [5.417, 2.202, 19.664], [1.525, 7.431, 21.612], [9.268, 9.186, 23.38], [9.265, 5.691, 23.387], [5.533, 3.821, 17.658], [7.513, 2.429, 16.232], [5.306, 0.434, 23.001], [4.055, 3.941, 21.419], [7.897, 5.687, 21.91], [0.261, 1.606, 19.163], [3.612, 7.499, 19.112], [4.055, 0.434, 21.414], [6.781, 3.936, 21.616], [4.637, 4.3, 19.487], [6.78, 0.435, 21.616], [5.267, 6.159, 18.896], [4.011, 5.694, 23.377], [7.867, 5.987, 19.871], [3.061, 3.62, 18.58], [5.309, 3.935, 23.004], [4.658, 0.218, 19.315], [6.779, 7.436, 21.619], [3.879, 2.503, 17.076], [1.528, 0.434, 21.612], [9.308, 0.435, 21.426], [9.267, 2.185, 23.381], [6.454, 9.186, 23.432], [1.526, 3.938, 21.607], [2.643, 9.183, 21.896], [4.012, 9.186, 23.369], [9.106, 0.213, 19.248], [6.91, 0.512, 15.861], [0.063, 0.433, 23.007], [9.307, 3.938, 21.427], [5.305, 7.435, 23.005], [0.157, 9.392, 19.447], [0.063, 3.934, 23.008], [8.395, 3.898, 18.082], [0.061, 7.432, 23.01], [0.417, 3.951, 17.438], [1.21, 5.68, 23.43], [8.253, 2.108, 19.823], [1.21, 2.187, 23.423], [6.124, 3.729, 13.14], [3.076, 1.095, 18.53], [6.947, 2.401, 18.221], [2.646, 5.685, 21.899], [7.895, 9.185, 21.908], [4.013, 2.186, 23.368], [9.949, 3.531, 19.276], [6.454, 2.185, 23.428], [2.931, 9.377, 19.732], [5.361, 1.03, 17.361], [7.898, 2.185, 21.907], [7.07, 7.38, 18.755], [2.644, 2.187, 21.894], [2.578, 1.704, 15.826], [3.457, 4.224, 16.038], [9.308, 7.432, 21.426], [0.184, 5.348, 19.645], [10.193, 7.313, 19.422], [9.01, 3.796, 16.166], [4.055, 7.434, 21.416], [10.06, 4.24, 11.729], [2.848, -0.097, 14.673], [6.645, 6.655, 16.724], [7.594, 7.491, 12.295], [4.479, 9.662, 13.054], [1.572, 7.317, 18.598], [1.726, 5.221, 18.392], [4.325, 7.357, 13.158], [1.493, 3.604, 15.421], [5.39, 1.483, 14.669], [5.322, 8.825, 18.925], [8.292, 1.389, 11.632], [4.947, 5.53, 16.69], [5.778, 6.829, 11.353], [10.207, 2.3, 15.471], [3.497, 6.959, 17.028], [7.733, 0.504, 17.834], [6.281, 7.191, 14.08], [0.89, 7.364, 15.967]]}, "run_times": ["melt and quench of 2 cells with the learned potential PET-MAD, 64 runs (163 atoms): 2,110 to 5,695 s each on 4 vCPUs (AMD EPYC, Intel Xeon).", "r²SCAN relaxation in VASP, 128 runs (163 atoms): 940 to 15,876 s each on 16 vCPUs (AMD EPYC, Intel Xeon).", "HSE06 single point in VASP, 4 runs (163 atoms): 1,570 to 2,206 s each on 16 vCPUs (AMD EPYC)."]}